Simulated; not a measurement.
{"formula": "ZnSc4Se2S", "space_group": "P2/m", "property": "electric field gradients and quadrupole couplings", "method": {"name": "r²SCAN", "program": "dft", "known_error": "In our tests on 74 crystals, 83 quadrupole couplings of various elements lay typically 10% from the measured ones, and within 25% four times in five, though small ones can be far off."}, "notes": ["The gradients are for atoms at rest. Vzz is the tensor's principal value of largest size. A coupling is the size of eQVzz/h, for the isotope's tabulated quadrupole moment Q (Stone, IAEA, INDC(NDS)-0833, 2021). A site's number counts its element's sites in the structure's order."], "caution": "Some of these results are doubtful; see the notes after them.", "values": {"sites": {"Zn": {"Vzz_1e21_V_per_m2": 4.76, "asymmetry": 0.29, "isotope": "67Zn", "quadrupole_coupling_size_MHz": 14.0, "highest_NQR_line_MHz": 4.15}, "Sc1": {"Vzz_1e21_V_per_m2": -1.96, "asymmetry": 0.31, "Vzz_axis": "along its bonds to Se and Zn", "isotope": "45Sc", "quadrupole_coupling_size_MHz": 10.4, "highest_NQR_line_MHz": 2.21}, "Sc2": {"Vzz_1e21_V_per_m2": 1.7, "asymmetry": 0.08, "Vzz_axis": "along its bonds to S and Se", "isotope": "45Sc", "quadrupole_coupling_size_MHz": 9.03, "highest_NQR_line_MHz": 1.93}, "Se1": {"Vzz_1e21_V_per_m2": 2.99, "asymmetry": 0.01}, "Se2": {"Vzz_1e21_V_per_m2": 3.66, "asymmetry": 0.13}, "S": {"Vzz_1e21_V_per_m2": 0.74, "asymmetry": 0.61, "isotope": "33S", "quadrupole_coupling_size_MHz": 1.25, "highest_NQR_line_MHz": 0.661}}}, "structure": {"cell": {"a": 6.684, "b": 3.731, "c": 6.676, "beta": 108.49}, "sites": [["Zn", "1a", 0, 0, 0], ["Sc", "2m", 0.2322, 0, 0.7469], ["Sc", "2n", 0.2413, 0.5, 0.2479], ["Se", "1e", 0.5, 0.5, 0], ["Se", "1g", 0.5, 0, 0.5], ["S", "1f", 0, 0.5, 0.5]], "relaxed_in": "r²SCAN", "starting_structure": "a calculated one from the Alexandria database"}, "ground_state": {"method": "r²SCAN", "program": "dft", "energy_above_hull_meV_per_atom": 73, "magnetic_order": "none"}, "notes_on_the_results": {"notes": ["At Zn, Se1, Se2 and S, a coarser mesh of k-points may change the gradient by up to a quarter, or by 0.04 × 10²¹ V/m² where it is small."]}, "run_times": {"this_property": ["r²SCAN single point with electric field gradients, 2 runs (8 atoms): 18 s (1,152 k-points) and 41 s (2,376 k-points) on 16 vCPUs."]}}